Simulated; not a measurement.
{"fragment": "CCOH", "formula": "C2HO", "face": "RuAl(110)", "about": "Part of a network of reactions for the thermal atomic layer deposition of RuAl on itself. The slab was cut from the crystal at rev-vdW-DF2's lattice (a = 2.993 Å), and is 6.3 Å thick, with its lowest 50% of atoms held and Al and Ru outermost. In rev-vdW-DF2 its surface energy is 42% above that of the lowest face that was tried, (100), at chemical potentials midway between those of the film's equilibria with its two neighbouring solids. In rev-vdW-DF2's tests of this slab with Cl, CO and an adatom, a finer k-mesh than the energies' moved an energy of adsorption by up to 0.007 eV (0.4%), a wider cell (where the site was the same) by 0.01 eV (0.6%), and more held layers by 0.05 eV (2.7%), where the percentages are of those energies' mean size. The clean slab has no moment in rev-vdW-DF2, but r²SCAN+rVV10 has a magnetic state that is 1 meV an atom lower, which isn't used.", "method": "Plane-wave PAW DFT. rev-vdW-DF2 made the structures and vibrations, from starts that learned potentials proposed, and r²SCAN+rVV10, optB88-vdW and RPBE are single points on those structures. optB88-vdW is close kin to rev-vdW-DF2, so their agreement shows little, and RPBE has no dispersion, so it binds large fragments too weakly. A star marks what is adsorbed. Each fragment is alone in its cell on a clean face, where a film that grows is crowded and rough. Energies are electronic, with no zero-point energy unless they say so. The slab is Al32Ru32, with its lowest 32 atoms held, in a cell of 1.01 nm² by 22.5 Å, with a dipole correction. Its k-mesh is 2×2 shifted for structures and 3×3 for energies, which are extrapolated from a Gaussian smearing of 0.2 eV. Each energy had a search for lower electronic states. rev-vdW-DF2's also tested for a magnet, and the other methods have spin only where it found one. Free molecules and solids were relaxed in rev-vdW-DF2 too, in cells and meshes of their own, and each method has one cutoff for them and the slab. Atoms count as bonded within 1.22 times the sum of their covalent radii plus 0.1 Å, and hollows of different stacking aren't told apart. Wavenumbers are with the slab held still, so by the reduced mass the stretch of a bond to one of its atoms is too low, by up to about half where that atom is much the lighter.", "search": "The learned potential PET-MAD relaxed 112 starts, which were made by docking it at random sites. It then tried 64 changes to the lowest. Another learned potential relaxed 144 more starts. DFT relaxed 5 of the proposed structures.", "known_errors": ["Against 9 binding energies of H, O and small molecules on Ru, Rh and Ir, derived from measurements, the mean absolute error was 0.33 eV (29% of the mean size) in rev-vdW-DF2, 0.49 (43%) in r²SCAN+rVV10, 0.33 (29%) in optB88-vdW and 0.29 (25%) in RPBE. In rev-vdW-DF2, all of them were too strong. RPBE's error is mostly that of NH₃ and two alkanes, which it binds too weakly or not at all. In rev-vdW-DF2, 7 differences between them of over 0.2 eV (0.61 on average) were 25% off, and 100% had the right sign. So rev-vdW-DF2 missed our pass mark (0.2 eV and 25%, with differences under 50% off and 85% right in sign). Trends between faces are barely tested. No measured case had a halogen, a precursor or a large ligand, or was on Mo or a compound.", "A random 75 early fragments were searched again, about three times as hard and from another seed. In rev-vdW-DF2 that found a state over 0.1 eV lower (3% of a mean formation energy) in 6 of them, by at most 0.8 eV. The larger ones among them had had about 50 to 65 starts on PET-MAD, where later ones have 112."], "formation_energy_eV": {"reaction": "2 CH4(g) + H2O(g) → CCOH* + 4.5 H2(g)", "rev-vdW-DF2": 2.97, "r²SCAN+rVV10": 3.22, "optB88-vdW": 3.04, "RPBE": 3.74, "range": "0.77 eV, 24% of their mean size (0.25 eV without RPBE)", "signs": "agree"}, "in_rev-vdW-DF2": {"bonded": "C to 1 Al and 2 Ru; C to 1 Ru", "bonds_to_the_slab_Å": {"C1–Ru(s)": [1.91, 2.1], "C1–Al(s)": [2.54], "C2–Ru(s)": [1.96]}, "own_bonds_Å": {"C1–C2": 1.37, "C2–O3": 1.32, "O3–H4": 0.98}, "bader_charge_e": -0.7, "bader_charges_e": {"C1": -0.61, "C2": 0.4, "O3": -1.07, "H4": 0.58}, "work_function_eV": {"clean": 4.91, "with_it": 4.73}, "d_band_centre_of_the_bonded_atoms_when_clean_eV": -0.83, "largest_move_of_a_slab_atom_Å": 0.13, "wavenumbers_cm-1": "31 112 156 345 382 401 536 619 1057 1230 1530 3592", "poses_and_their_eV_above_it_on_the_structures_mesh": [["C to 1 Al and 2 Ru; C to 1 Ru", 0.0], ["C to 1 Al and 2 Ru (×2)", 0.06], ["C to 2 Al and 1 Ru (×2)", 0.12]], "structure_Å": "C1 0.00 0.00 1.38; C2 -0.69 -1.00 2.01; O3 -0.92 -1.30 3.28; H4 -1.48 -2.10 3.31; Al(s) -1.79 1.14 -0.02; Ru(s) 0.84 1.12 0.09; Ru(s) -0.93 -1.39 0.10"}, "run_times": ["a search for a fragment's poses with the learned potential PET-MAD (68 atoms): 503 s on 16 vCPUs (Intel Xeon).", "relaxations with a learned potential, and not DFT (68 atoms): 18 s on one shared H100.", "rev-vdW-DF2 relaxation of a slab, 6 runs (64 to 68 atoms): 22 to 197 s each on 16 vCPUs (AMD EPYC, Intel Xeon).", "rev-vdW-DF2 single point on a slab, with a search for lower electronic states, 4 runs (64 to 68 atoms): 40 to 566 s each on 16 vCPUs (Intel Xeon).", "r²SCAN+rVV10 single point on a slab, with a search for lower electronic states, 2 runs (64 to 68 atoms): 60 to 86 s each on 16 vCPUs (AMD EPYC).", "optB88-vdW single point on a slab, with a search for lower electronic states, 2 runs (64 to 68 atoms): 51 to 61 s each on 16 vCPUs (Intel Xeon).", "RPBE single point on a slab, with a search for lower electronic states, 2 runs (64 to 68 atoms): 22 to 30 s each on 16 vCPUs (Intel Xeon).", "rev-vdW-DF2 force constants of an adsorbate by finite differences in the DFT code (68 atoms): 247 s on 16 vCPUs (AMD EPYC)."]}